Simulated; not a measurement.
{"formula": "Sr4Ga3Sn", "space_group": "Pmm2", "property": "relaxed structure and formation energy", "method": {"name": "r²SCAN", "program": "dft", "known_error": "On alloys and other crystals with few anions or none in our tests, it missed measured formation enthalpies by 0.05 eV per atom and volumes by 1.5% on average. Its competing phases and elements may have used any of our builds. Put on one zero, their energies agreed within 0.13 meV per atom in nine of ten, but about one magnetic run in fifty ended in another state."}, "notes": ["A learned potential took the relaxation's first steps, and DFT finished it. No distortion of lower symmetry was looked for, except any that an order of spins or orbitals brings, so the crystal may be unstable against one.", "The values with spin–orbit coupling rest on a further run, with no atom moved and the spins started along c. All the others leave it out.", "The hull is built from a list of measured and predicted phases of these elements, in the same method. Most of those were relaxed by a learned potential and then loosely by DFT, which in a few left the potential's cell as it was.", "The states at the Fermi level are averaged over about 0.1 eV.", "A label such as Sr1 counts that element's sites, in the structure's order.", "The formation energy is relative to fcc Sr (ferromagnetic in r²SCAN, unlike the real metal; the moments lower that metal by about 8 meV per Sr atom), α-Ga and grey Sn.", "Our list of phases has no other structure of this formula, so none was compared.", "r²SCAN puts grey tin, the reference for Sn, about 0.1 eV per atom too far below white tin, the metal (against the real difference in Mehl et al., arXiv:2010.07168). So a metal's formation energy can be about 0.1 eV too high for each Sn atom, as our fit to measured intermetallics also finds, with a wide scatter. That changes its energy above the hull only where elemental Sn is a competing phase."], "caution": "Some of these results are doubtful; see the notes after them.", "structure": {"cell": {"a": 4.456, "b": 4.86, "c": 11.884}, "sites": [["Sr", "1a", 0, 0, 0], ["Sr", "1b", 0, 0.5, 0.4971], ["Sr", "1c", 0.5, 0, 0.7137], ["Sr", "1d", 0.5, 0.5, 0.2215], ["Ga", "1a", 0, 0, 0.3023], ["Ga", "1b", 0, 0.5, 0.7836], ["Ga", "1c", 0.5, 0, 0.4147], ["Sn", "1d", 0.5, 0.5, 0.9262]], "relaxed_in": "r²SCAN", "before_relaxation": {"source": "a calculated one from the Alexandria database", "space_group": "Pmm2", "cell": {"a": 4.507, "b": 4.852, "c": 11.941}, "sites": [["Sr", "1a", 0, 0, 0], ["Sr", "1b", 0, 0.5, 0.4959], ["Sr", "1c", 0.5, 0, 0.7122], ["Sr", "1d", 0.5, 0.5, 0.2204], ["Ga", "1a", 0, 0, 0.3], ["Ga", "1b", 0, 0.5, 0.7819], ["Ga", "1c", 0.5, 0, 0.4149], ["Sn", "1d", 0.5, 0.5, 0.9263]]}}, "values": {"formation_energy_eV_per_atom": -0.573, "energy_above_hull_meV_per_atom": 60, "cohesive_energy_eV_per_atom": 2.94, "band_gap_eV": 0.0, "states_at_fermi_level_per_eV_per_atom": 0.59, "unenhanced_sommerfeld_coefficient_mJ_per_K2_per_mol_of_atoms": 1.38, "density_g_per_cm3": 4.38, "volume_Å3_per_atom": 32.17, "magnetic_order": "ferromagnetic", "kind_of_order_is_decided_in_this_method": false, "net_moment_μB_per_formula_unit": 0.54, "formation_energy_with_spin_orbit_eV_per_atom": -0.574, "band_gap_with_spin_orbit_eV": 0.0, "states_at_fermi_level_with_spin_orbit_per_eV_per_atom": 0.59, "dimensions_of_bonding": 3, "is_polar": true, "nearest_neighbours_Å": {"Ga–Ga": 2.6, "Ga–Sn": 2.8, "Sr–Ga": 3.34, "Sr–Sn": 3.41}, "neighbours": {"Sr1": "4 Sn at 3.41 Å, 3 Ga (2 at 3.54 and 1 at 3.59 Å) and 6 Sr (2 at 4.07 and 4 at 4.22 Å)", "Sr2": "7 Ga (2 at 3.36, 1 at 3.40 and 4 at 3.44 Å) and 6 Sr (2 at 3.96 and 4 at 4.18 Å)", "Sr3": "5 Ga (4 at 3.40 and 1 at 3.55 Å), 2 Sn at 3.51 Å and 6 Sr (2 at 4.07 and 4 at 4.18 Å)", "Sr4": "6 Ga (2 at 3.34 and 4 at 3.43 Å), 1 Sn at 3.51 Å and 6 Sr (2 at 3.96 and 4 at 4.22 Å)", "Ga1 and Ga3": "2 Ga at 2.60 Å (118° apart) and 7 Sr at 3.34 to 3.59 Å", "Ga2": "2 Sn at 2.80 Å (105° apart) and 7 Sr (5 at 3.40 and 2 at 3.54 Å)", "Sn": "2 Ga at 2.80 Å (105° apart) and 7 Sr (4 at 3.41 and 3 at 3.51 Å)"}, "lowest_mixture_of_other_formulas": [{"formula": "SrGa2", "space_group": "P6/mmm", "share_of_atoms": 0.417, "formation_energy_eV_per_atom": -0.602, "structure_is_from": "the Materials Project"}, {"formula": "Sr2Sn", "space_group": "Pnma", "share_of_atoms": 0.375, "formation_energy_eV_per_atom": -0.753, "structure_is_from": "the Materials Project"}, {"formula": "Sr8Ga7", "space_group": "P2_13", "share_of_atoms": 0.208, "formation_energy_eV_per_atom": -0.481, "structure_is_from": "the Materials Project"}], "energy_above_that_mixture_meV_per_atom": 60}, "notes_on_the_results": {"notes": ["The magnetic order is undecided, since no order with opposed spins was tried. DFT often gives a metal weak moments that the real one lacks, so this one's may not be real."]}, "run_times": {"relaxation_and_ground_state": ["The learned potential PET-MAD, first guess at the structure, which DFT may not use (8 atoms): 11 s on 4 vCPUs (AMD EPYC).", "r²SCAN single point, 4 runs (8 atoms): from 12 s (144 k-points, light settings) to 46 s (144 k-points, spin-polarised, light settings) on 4 vCPUs (AMD EPYC), summing to 1.7 min.", "r²SCAN single point (8 atoms, 336 k-points, spin-polarised): 25 s on 16 vCPUs (AMD EPYC).", "r²SCAN relaxation (8 atoms, 168 k-points, spin-polarised, 6 steps): 26 s on 16 vCPUs (AMD EPYC).", "r²SCAN single point with band energies (8 atoms, 336 k-points, bands at 177 k-points, spin-polarised): 34 s on 16 vCPUs (AMD EPYC).", "r²SCAN single point with density of states (8 atoms, 108 k-points, 864-point k-mesh for the density of states, spin-polarised): 25 s on 16 vCPUs (AMD EPYC).", "r²SCAN+SOC single point with density of states (8 atoms, 108 k-points, 864-point k-mesh for the density of states): 56 s on 16 vCPUs (AMD EPYC).", "Together these used 52 vCPU-minutes."]}}